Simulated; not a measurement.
{"formula": "Ba4AgAuO6", "space_group": "Cmcm", "property": "point defect", "of": {"defect": "Pm on Ag's site"}, "method": {"name": "r²SCAN supercell at one k-point, searched from several starting structures in PBEsol, corrected for its size, and set against HSE06's band edges, with the 4f electrons of Pm held in the core, as many as Pm³⁺ has", "program": "VASP 6.6.1, with our DFT code for the band edges and the permittivity, and pydefect 0.10.1 for the correction", "known_error": "This sort of defect wasn't checked systematically, but donors' levels deeper than 0.1 eV were 0.4 eV from measured ones on average, and anion vacancies' 0.6 eV; any level at which the 4f shell of Pm gains or loses an electron is missing, and so is any charge that needs one; formation energies were 0.5 eV off for Schottky and Frenkel pairs, nearly all in halides, and a like calculation of neutral oxygen vacancies was 0.8 eV off."}, "notes": ["Charges from +2 to 0 were calculated, in a supercell of 72 atoms whose images lie 10.9 Å apart. There, at one mean-value k-point, away from Γ, VASP relaxed twelve defect structures with PBEsol, and then, with r²SCAN, the best at each charge that the defect held. A relaxation stops, often at its first step in the second functional, once it is predicted to gain under 4 meV more in the first or 8 meV in the second, and that gain is counted. One that runs out of steps may have up to 50 meV left. The size correction (after Kumagai and Oba) uses a static permittivity of 12 to 20 by axis.", "The remaining notes are on the crystal's structure and ground state.", "r²SCAN puts Cu's and Ag's filled d levels too high, so such a compound's gap is typically 0.8 to 1.5 eV too narrow, and can close."], "caution": "Some of these results are doubtful; see the notes after them.", "values": {"host_band_gap_eV": 3.06, "stable_charges": null, "transition_levels": [{"charges": "+2/+1", "above_valence_band_eV": null, "below_conduction_band_eV": null}, {"charges": "+1/0", "above_valence_band_eV": null, "below_conduction_band_eV": null}], "formation_energy_with_fermi_level_at_valence_band_top_eV": {"+2": -0.06, "+1": null, "0": 3.85}, "formation_energy_with_fermi_level_in_mid_gap_eV": null, "growth_for_these_energies": {"favours_the_defect": "most", "chemical_potentials_from_elements_at_0_K_eV": {"Pm": -7.32, "Ag": -0.01}, "in_equilibrium_with": ["solid Ba₉Au₂O₁₂ from the Materials Project", "solid Ag₃Au from the Materials Project", "solid BaPm₂O₄ (structure by analogy)"]}, "unpaired_electrons_outside_4f_shells": {"+2": 0, "+1": 1, "0": 0}}, "structure": {"cell": {"a": 13.258, "b": 5.807, "c": 11.431}, "sites": [["Ag", "4c", 0, 0.4052, 0.25], ["Ba", "8e", 0.3536, 0, 0], ["Ba", "8g", 0.1457, 0.9338, 0.25], ["Au", "4a", 0, 0, 0], ["O", "8e", 0.1538, 0, 0], ["O", "8f", 0, 0.27, 0.6089], ["O", "8g", 0.1598, 0.4022, 0.25]], "relaxed_in": "r²SCAN", "starting_structure": "a measured one from the Crystallography Open Database"}, "ground_state": {"method": "r²SCAN", "program": "our DFT code", "energy_above_hull_meV_per_atom": 0, "magnetic_order": "none"}, "notes_on_the_results": {"notes": ["Aligned by the mean electrostatic potential, HSE06's valence-band top lies 0.54 eV below r²SCAN's, and its conduction-band bottom 0.34 eV above r²SCAN's, whose gap is 2.18 eV with the supercell's settings. These values leave out spin–orbit coupling, which hardly changes the ground state's gap. Unless it is said below, a deep level stays put while those edges move, so its depth changes by that edge's shift.", "The charges' crossing (+2/0) lies 1.96 eV above the valence-band top.", "At a charge of +2, it has 4 O at 2.17 to 2.20 Å, where Ag had 4 O at 2.12 to 2.48 Å, and lies 0.3 Å off the site. At a charge of 0, it has 4 O at 2.14 to 2.21 Å, where Ag had 4 O at 2.12 to 2.48 Å, and lies 0.3 Å off the site. At a charge of +1 the defect has the localised electron. 39% of its orbital is on one Au, with 41% in all on three O nearby. The Au's 4 bonds to O, of 1.97 to 2.04 Å, lengthen by between 0.08 and 0.17 Å.", "The following capture's numbers are only for information, and aren't settled, since the energy of one of its two charges isn't. At a charge of +1 the defect can capture a hole from the valence-band top, which frees 1.69 eV. The atoms then move, by 4.0 amu^½ Å in mass-weighted distance, and give 0.76 eV to phonons, so the emission peaks at 0.93 eV. Of that relaxation, 0.15 eV is the correction for the cell's size, mostly for the ions' polarisation beyond it. The motion and its forces are only those within the cell. By the forces that set off that motion, the phonons' mean energy is 50 meV, and so the Huang–Rhys factor is 15. That makes the band 0.46 eV wide at half its height in the cold, and 0.53 eV at 300 K. The two states' parabolas cross 0.28 eV up, which is the classical barrier to capture without light. Any error in HSE06's gap passes into these energies.", "The 4f electrons of Pm are held in the core, so any band edge, level or trapping that they would bring is left out. No run was made at a negative charge, since the search stops where PBEsol shows no level of the defect's own for more electrons, so such a state isn't ruled out.", "At a charge of +1 the electron is loosely trapped. In our tests such ones came out up to 1.1 eV deeper than in HSE06, so that charge's energy and levels aren't settled. That charge may be the lowest in mid-gap, so the energy there isn't settled.", "These numbers aren't settled, and are only for information. The charges that came out stable are +2, +1 and 0. With the Fermi level at the valence-band top, the formation energy came out at 1.63 eV at a charge of +1. A localised carrier's energy is from an orbital of the distorted cell without it, and moves with its band edge from r²SCAN to HSE06. Counted from the valence-band top, the runs put the level (+2/+1) at 1.69 eV and the level (+1/0) at 2.22 eV. In mid-gap the formation energy came out at 3.00 eV.", "O₂ is taken as no richer than at 1000 K and 1 bar, and all else is at 0 K. With the Fermi level less than 0.03 eV above the valence-band top its energy is below zero, so it would form until it had pushed the Fermi level back.", "Only the nearest neighbours are listed, so longer bonds may be left out. HSE06 often makes so wide a gap too narrow, by a few tenths of an eV or, in the widest, by over 2 eV, so levels may lie further from one edge or both than is given, and one just inside the true gap may be missed. The edges' error also passes into the formation energies of charged states, and of those with a shallow or localised carrier."]}, "run_times": {"this_property": ["Our DFT code, r²SCAN single point (24 atoms, 24 k-points): 23 s on 4 vCPUs (AMD EPYC).", "Our DFT code, HSE06 single point with band energies (24 atoms, 24 k-points, bands at 5 k-points): 4.9 min on 16 vCPUs (AMD EPYC).", "Our DFT code, r²SCAN single point with band energies (24 atoms, 75 k-points, bands at 4 k-points): 11 s on 16 vCPUs (AMD EPYC).", "Our DFT code, r²SCAN DFPT Γ-point phonons, permittivity and Born charges with their ground state (24 atoms, 40 k-points, further k-points of its own for the field's response): 8.4 min on 16 vCPUs (Intel Xeon).", "pydefect, finite-size charge corrections, 20 runs: 2 to 7 s each on 4 vCPUs (AMD EPYC), summing to 65 s.", "Its runs, timed or not, include those on the perfect crystal, and any on an element, but not those behind its hull of competing phases."]}}